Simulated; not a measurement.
{"material": "amorphous Si₅₂Al₂₉Zr₁₀B₉ oxynitride with 16% N", "nominal_atomic_percent": {"Al": 10.84, "B": 3.36, "N": 10.02, "O": 52.61, "Si": 19.43, "Zr": 3.74}, "how_its_cells_were_made": "The learned potential PET-MAD-S 1.6 cooled 6 melts of about 100 atoms (starting temperature 3800 to 4500 K) at 100 to 120 K/ps, with its pressure corrected to DFT's, to 45% of their starting temperature, and then to 300 K in a few ps. VASP, in r²SCAN+rVV10 without spin, then relaxed each glass's atoms and volume at 0 K. Springs kept the hot anions from pairing. So fast a quench leaves more disorder than a real glass has, and the composition may really crystallise or unmix.", "cell": "Number 4 of 6. One cell's values scatter about the glass's.", "atoms_in_the_cell": {"Al": 11, "B": 3, "N": 10, "O": 52, "Si": 20, "Zr": 3}, "structure": {"method": "A learned potential's quench, last relaxed in r²SCAN+rVV10 by our DFT code.", "cubic_cell_side_angstrom": 10.567, "positions_angstrom": {"Al": [[6.64, 2.44, 6.34], [10.41, 10.4, 9.96], [9.26, 0.77, 5.02], [2.88, 4.04, 7.72], [4.81, 9.65, 3.27], [1.48, 1.64, 8.88], [0.02, 4.14, 8.92], [8.83, 1.63, 8.82], [6.08, 9.6, 0.36], [1.66, 2.24, 3.84], [9.55, 5.87, 0.73]], "B": [[6.43, 2.67, 10.16], [3.6, 3.9, 2.56], [1.38, 1.4, 5.98]], "N": [[2.54, 3.95, 3.62], [4.2, 10.53, 7.1], [2.58, 1.45, 5.25], [0.9, 8.71, 3.21], [6.84, 9.06, 7.54], [3.6, 5.17, 8.99], [3.41, 4.22, 1.16], [0.18, 1.96, 5.31], [7.4, 6.51, 8.82], [8.99, 10.37, 8.82]], "O": [[4.82, 7.51, 8.18], [1.17, 8.73, 6.19], [1.32, 3.27, 8.03], [3.29, 7.82, 10.15], [4.84, 3.44, 2.99], [6.41, 6.73, 6.25], [7.84, 5.85, 1.03], [9.51, 4.15, 0.02], [10.14, 5.65, 7.97], [6.43, 9.35, 3.82], [9.42, 3.01, 7.73], [9.94, 6.99, 4.71], [6.93, 1.94, 3.21], [8.27, 2.23, 5.58], [6.96, 5.36, 4.13], [9.72, 4.52, 5.48], [2.95, 7.29, 2.15], [9.26, 3.82, 2.63], [8.65, 8.25, 2.82], [7.55, 2.55, 9.46], [4.45, 5.44, 5.01], [6.38, 4.12, 6.38], [6.62, 1.14, 7.46], [3.92, 2.74, 7.21], [2.4, 9.71, 1.28], [5.38, 5.96, 0.23], [1.2, 4.74, 10.15], [0.86, 3.05, 1.51], [3.54, 8.86, 4.14], [7.25, 10.36, 1.59], [5.5, 10.38, 9.53], [1.35, 0.83, 7.23], [2.51, 2.34, 10.11], [5.44, 3.52, 9.8], [6.26, 1.98, 0.78], [1.21, 0.88, 2.87], [2.09, 6.62, 4.55], [10.44, 1.7, 9.71], [4.79, 9.06, 1.51], [5.3, 1.87, 5.22], [10.4, 9.97, 1.05], [1.51, 10.23, 9.26], [9.79, 7.06, 10.07], [10.19, 6.33, 2.33], [4.52, 0.77, 3.01], [2.19, 5.0, 6.31], [6.89, 8.14, 0.21], [8.91, 1.79, 1.25], [9.01, 10.07, 6.11], [9.37, 7.95, 7.53], [8.82, 0.17, 3.49], [2.24, 7.35, 7.91]], "Si": [[1.99, 3.6, 0.41], [7.43, 1.46, 1.75], [2.87, 5.12, 4.82], [5.33, 2.02, 3.54], [3.49, 6.83, 8.86], [10.13, 7.72, 3.23], [9.1, 6.77, 8.65], [3.94, 1.45, 6.25], [1.04, 10.07, 2.1], [8.53, 9.45, 7.5], [6.88, 6.57, 10.54], [9.82, 3.13, 1.28], [7.79, 9.6, 3.04], [9.64, 3.05, 6.11], [6.38, 7.42, 7.71], [6.02, 5.38, 5.46], [3.33, 8.42, 1.06], [2.4, 7.92, 3.56], [4.48, 4.66, 10.39], [5.76, 10.39, 7.92]], "Zr": [[2.36, 9.51, 7.59], [8.87, 5.29, 3.83], [0.71, 6.87, 6.41]]}}, "density": {"method": "The volume that VASP's r²SCAN+rVV10 gave after the learned potential's quench.", "known_error": "It was 4% from the measured density (root mean square) in 45 oxide glasses and dense films.", "g_per_cm3": 3.01}, "thermal_conductivity": {"method": "Calculated by the harmonic theory of Allen and Feldman, in r²SCAN+rVV10 without spin, by our plane-wave PAW DFT code. That relaxed the cell's atoms again at its volume, to 0.003 eV/Å, and found its force constants by perturbation theory, at 500 eV and Γ. They were interpolated to 4×4×4 wavevectors, with the long-ranged forces of the Born charges. A mode's diffusivity sums its couplings to the others by the heat flux, and we gave that sum's delta function a Gaussian's standard deviation of 1.6 meV, which is four spacings of the lower half of the modes. The modes have Bose–Einstein statistics, and the structure is frozen at every temperature. Anharmonicity, the long free paths of sound waves, any electrons' heat and a film's interfaces are left out.", "known_error": "It usually reads low, and it failed its check on films. For about 55 bulk oxide glasses at room temperature, it gave a median 0.8 of the measured value, and 0.65 to 1.1 for eight in ten. About a quarter of those were measured as diffusivities, which we multiplied by our own heat capacities. For 19 oxide and nitride films the median was 0.8 too, but that range was 0.5 to 1.6, and it predicted the changes between one laboratory's films no better than assuming none. In–Zn and In–Ga–Zn oxides read 0.45 to 0.75, and no oxide of Hf or Zr could be checked. Other temperatures are nearly unchecked, and the cold values can be much lower still, as Si₃N₄'s was at 100 K.", "at_300_k_w_per_m_k": 0.971, "along_x_y_and_z_at_300_k_w_per_m_k": [1.0, 0.969, 0.94], "by_temperature_w_per_m_k": {"100 K": 0.422, "150 K": 0.623, "200 K": 0.774, "250 K": 0.886, "300 K": 0.971, "400 K": 1.09, "500 K": 1.16, "600 K": 1.2}}, "dielectric_response": {"method": "Perturbation theory in r²SCAN+rVV10 by our DFT code, on a shifted 2×2×2 mesh, with the ions' part from the harmonic modes at Γ. One soft mode can dominate that part in a cell.", "known_error": "These weren't themselves checked against measurements. In 356 oxide cells both constants were a median 2% above those of a method in VASP, whose static constant erred by about 25% against measured oxides. That one was 1.6 to 1.8 times too high for five of nine films with much La or Zr, and only 0.4 to 0.6 of the four highest measured constants, those of Nb₂O₅, SrTa₂O₆, LaLuO₃ and a bismuth borate.", "electronic_dielectric_constant": 2.92, "static_dielectric_constant": 7.27, "mean_born_charges_e": {"Al": 2.83, "B": 2.13, "N": -2.13, "O": -1.84, "Si": 3.28, "Zr": 4.55}}, "run_times": ["r²SCAN+rVV10 relaxation, perturbation theory with a field and Allen–Feldman sums in our DFT code (99 atoms): 382 s on 16 vCPUs (AMD EPYC)."]}